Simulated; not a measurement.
{"defect": "Al in place of Hf", "place": "3.1 Å from the electrode's outer plane at interface 1, in the amorphous HfO₂", "stack": "amorphous HfO₂ between TiN(001) electrodes with 5.2 more O per nm²", "series": ["Al in place of the oxide's cation, in a stack of amorphous HfO₂ between TiN(001) electrodes with 5.2 more O per nm², by its depth", "Impurities in place of the oxide's cation at interface 1, in a stack of amorphous HfO₂ between TiN(001) electrodes with 5.2 more O per nm², by the element", "Al in place of the oxide's cation at the interface, for amorphous HfO₂ between electrodes, by the electrode"], "model": "The clean cell has 301 atoms and an area of 116 Å², with sides of 10.8 and 10.8 Å. It repeats the electrode and the oxide with no vacuum, so it's a shorted capacitor with two interfaces, whose outer planes of metal are 20.0 Å apart. The electrode is 5 atomic planes of rock-salt TiN(001). It has r²SCAN's lattice. The oxide has 6 O atoms beyond its formula for each interface. So thin a glass lies partly in layers along the electrodes. In r²SCAN this glass's bands lie about 0.3 eV higher in its middle than near its faces, which a charged defect feels, and which the given edges average out. The learned potential PET-MAD melted the oxide and cooled it over 19 ps to its bulk's density, with springs that kept the electrode whole and the layers from mixing. r²SCAN took the lowest of 3 such stacks, tried 14 local disturbances on it (none of the last round lowered it by over 0.06 eV), and relaxed its atoms and period. It is one model, and a real interface has many structures. A barrier comes from a straight line through the oxide's inner potentials, extended towards the metal, though in a glass they can bend. ", "method": "Plane-wave PAW DFT, with waves that fade out about a cutoff of 510 eV and end at 561, a shifted 2×2×1 k-mesh and 0.2 eV of Gaussian smearing, extrapolated to none. The meta-GGA r²SCAN relaxed all the atoms. The screened hybrid HSE06, the meta-GGA LAK and the GGA PBEsol are single points on its structures. Each functional's last run had a search for lower electronic states, and a free spin unless a note says otherwise. A hybrid gives the oxide the widest gap of these, and is the least suited to the metal. The learned potential PET-MAD relaxed 11 starts at this site. r²SCAN relaxed 3 of the resulting forms. Before r²SCAN's lowest form was chosen, another learned potential relaxed 64 distortions of the best so far, and r²SCAN relaxed 1 of the new forms that it gave. The lattice is the clean stack's. Every formation energy includes r²SCAN's step to a 4×4×1 mesh, which is −0.08 eV. The oxide's band edges are its bulk's in the same functional, lined up by the potential at its inner atoms. A glass's lie in the tails of its bands. The cell is neutral, so any charge on the defect comes from the electrodes, whose Fermi level sets it. Every value is for this cell's 8.6 × 10¹³ defects per cm², with no correction to a lone defect. Inside the oxide that density favours smaller charges, lowers a positive defect's levels and raises a negative one's. No value has vibrations or temperature.", "known_errors": "Against 10 measured barriers for electrons, in stacks with stoichiometric interfaces, HSE06 was 1.34 eV off on average (42% of their size), mostly too low. That failed our check, as it did no better between like cases than predicting no change. Against 8 measured barriers for electrons, in stacks with oxidised interfaces, HSE06 was 0.80 eV off on average (25% of their size), mostly too low. That failed our check, as it did no better between like cases than predicting no change. A defect's shift of the barrier had the measured sign in 9 of 9 cases in HSE06, as a median over sites, though 7 of those medians were under 0.1 eV. No formation energy or size of a shift was checked. Where this model's barriers differ from a real gate's, a defect inside the oxide can take another charge there, and its energy differs by about its charge times that. In r²SCAN, doubling the cell's area (at one k-point) lowered the formation energies of charged defects inside the oxide by 0.07 to 0.21 eV in HfO₂ (four cases, averaging 3.5% of their mean size) and by 0.4 to 0.5 eV in SiO₂ (three, 23%). It moved two in amorphous Al₂O₃ by −0.1 and +0.7 eV, the second of which had rebuilt the small cell's glass, and two at an interface by up to 0.06 eV. A harder search, from other random starts, agreed within 0.02 eV in 22 of 23 sampled cases, and lowered one O vacancy in a glass by 1.4 eV (23%). Both used only PET-MAD. Further starts from another learned potential lowered 5 of 50 cases by over 0.1 eV, by a median of 0.4 eV (19%) and up to 4.8, and the method says whether this case had those. No search annealed, so a lower form can still be missed, above all in a glass.", "notes": ["In r²SCAN the bonding also changed over 5 Å from the defect (Hf157–O224), which is particular to this model, and the bands' shifts include that dipole."], "conventions": "A formation energy exchanges atoms with fcc Al and hcp Hf. A solid element has its r²SCAN structure and no spin, and a hybrid's energy for a metal is a doubtful zero. Edges and peaks count from the Fermi level, and the near atoms' places from the defect, with z rising through the oxide from interface 1 to 2. The barrier runs from the Fermi level to the oxide's conduction edge. The bands' shift fades towards a far electrode because the two are shorted. The barrier's shift follows that of the bands back to the nearer interface, and a positive one raises the electrode's effective work function. A peak is one in the density of Kohn–Sham states on the oxide's atoms near the defect, between −5 and +2.8 eV, and isn't a charge transition level. An orbital of both spins that lay wholly on those atoms would count as two states.", "the_site_in_the_clean_stack_in_r²SCAN": [{"atom": "Hf191", "bonds_angstrom": ["O 1.99", "O 2.10", "O 2.13", "O 2.16", "O 2.20", "O 2.28", "O 2.45", "N 2.75"], "bader_charge": 2.7}], "agreement_of_the_functionals": {"formation_energy": "the same sign in all, with a spread of 0.42 eV, or 22% of its mean size", "shift_of_the_barrier": "the same sign in all, with a spread of 0.01 eV, or 13% of its mean size"}, "relaxed_structure": {"r²SCAN": {"bonds_angstrom": {"Al302": {"O286": 1.76, "O220": 1.85, "O283": 1.9, "O275": 1.92}}, "new_bonds_between_host_atoms_angstrom": {"N127–Hf164": 2.54, "Hf157–O224": 2.53, "Hf164–O287": 2.07, "Hf266–O268": 2.17}, "broken_bonds_angstrom": {"Hf164–O213": 3.0, "Hf164–O233": 3.27, "Hf199–O287": 2.97, "Hf266–O294": 2.93}, "largest_move_of_a_host_atom_angstrom": {"within 5 Å": 0.98, "beyond": 0.26}, "near_atoms_angstrom": {"Al302": [0.0, 0.0, 0.0], "O286": [-1.46, -0.46, 0.87], "O213": [1.33, -0.53, 1.08], "O220": [1.05, 0.8, -1.3], "O283": [0.11, 1.68, 0.88], "O275": [-0.71, -1.31, -1.21], "Hf131": [1.31, 1.31, 2.49], "Hf160": [-2.69, -1.75, -0.21], "Hf164": [2.96, 1.26, -0.68], "O196": [-0.73, 0.55, 3.27], "Ti109": [-0.64, -1.48, -3.01], "O291": [-1.35, 2.91, -1.19], "Ti130": [0.94, 0.99, -3.16], "O230": [-3.23, 0.24, -1.22], "N105": [-1.07, 0.63, -3.28], "Hf280": [-2.55, 0.32], "Hf211": [1.75, 2.23]}}}, "other_minima_without_the_electronic_search": {"r²SCAN": [{"eV_higher": 0.09, "bonded_to": "five O"}]}, "electrons": {"HSE06": {"those_edges_as_the_layer_of_defects_shifts_them_eV": {"valence": -2.65, "conduction": 2.91}, "peaks_that_it_adds_in_that_gap": "none found", "bader_electrons_gained_by_the_electrode": -0.29, "bader_charges": {"Al302": 2.59, "O286": -1.46, "O213": -1.48, "O220": -1.39, "O283": -1.44, "O275": -1.33}, "their_changes_from_the_clean_stack": {"O286": -0.14, "O213": -0.13, "O220": -0.07, "O283": -0.08, "O275": -0.1}, "spin_on_the_near_atoms_muB": 0.0, "shift_of_the_oxide's_bands_eV_by_distance_from_that_interface": {"5 Å": 0.11, "8 Å": 0.05, "11 Å": 0.04, "13 Å": 0.04, "16 Å": 0.04}}, "LAK": {"those_edges_as_the_layer_of_defects_shifts_them_eV": {"valence": -2.01, "conduction": 2.57}, "peaks_that_it_adds_in_that_gap": "none found", "bader_electrons_gained_by_the_electrode": -0.28, "bader_charges": {"Al302": 2.6, "O286": -1.47, "O213": -1.48, "O220": -1.39, "O283": -1.44, "O275": -1.33}, "their_changes_from_the_clean_stack": {"O286": -0.15, "O213": -0.14, "O220": -0.08, "O283": -0.08, "O275": -0.1}, "spin_on_the_near_atoms_muB": 0.0, "shift_of_the_oxide's_bands_eV_by_distance_from_that_interface": {"5 Å": 0.12, "8 Å": 0.06, "11 Å": 0.05, "13 Å": 0.05, "16 Å": 0.04}}, "r²SCAN": {"those_edges_as_the_layer_of_defects_shifts_them_eV": {"valence": -1.93, "conduction": 2.51}, "peaks_that_it_adds_in_that_gap": "none found", "bader_electrons_gained_by_the_electrode": -0.27, "bader_charges": {"Al302": 2.6, "O286": -1.44, "O213": -1.46, "O220": -1.37, "O283": -1.42, "O275": -1.31}, "their_changes_from_the_clean_stack": {"O286": -0.15, "O213": -0.14, "O220": -0.08, "O283": -0.09, "O275": -0.11}, "spin_on_the_near_atoms_muB": 0.0, "shift_of_the_oxide's_bands_eV_by_distance_from_that_interface": {"5 Å": 0.12, "8 Å": 0.06, "11 Å": 0.05, "13 Å": 0.05, "16 Å": 0.04}}, "PBEsol": {"those_edges_as_the_layer_of_defects_shifts_them_eV": {"valence": -1.68, "conduction": 2.21}, "peaks_that_it_adds_in_that_gap": "none found", "bader_electrons_gained_by_the_electrode": -0.25, "bader_charges": {"Al302": 2.54, "O286": -1.39, "O213": -1.41, "O220": -1.32, "O283": -1.37, "O275": -1.26}, "their_changes_from_the_clean_stack": {"O286": -0.16, "O213": -0.15, "O220": -0.09, "O283": -0.1, "O275": -0.11}, "spin_on_the_near_atoms_muB": 0.0, "shift_of_the_oxide's_bands_eV_by_distance_from_that_interface": {"5 Å": 0.11, "8 Å": 0.05, "11 Å": 0.05, "13 Å": 0.04, "16 Å": 0.04}}}, "run_times": ["search of the defect's forms with the learned potential PET-MAD (301 atoms): 349 s on 16 vCPUs (AMD EPYC).", "relaxation with r²SCAN, 6 runs (301 atoms): 154 to 1,491 s each on 16 vCPUs (AMD EPYC, Intel Xeon).", "single point with r²SCAN, 4 runs (301 atoms): 286 to 1,960 s each on 32 vCPUs (AMD EPYC, Intel Xeon).", "relaxations with a learned potential, and not DFT (301 atoms): 14 s on one shared H100.", "single point with HSE06, 2 runs (301 atoms): 235 to 254 s each on one H200.", "single point with LAK, 2 runs (301 atoms): 704 to 1,096 s each on 32 vCPUs (AMD EPYC).", "single point with PBEsol, 2 runs (301 atoms): 631 to 1,306 s each on 32 vCPUs (AMD EPYC, Intel Xeon)."]}